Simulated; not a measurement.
{"formula": "C6H4BF3O2", "space_group": "P-1", "property": "band gap", "method": {"name": "HSE06, without phonons or spin–orbit coupling, but for the values that name the coupling", "program": "dft", "known_error": "In our tests on crystals of molecules or rare-gas atoms, HSE06's gap was 2 to 4.6 eV narrower than our G₀W₀'s and 3.8 narrower than one measured band gap, though 0.3 above one edge of absorption."}, "notes": ["Coordinates of k are in the reciprocal axes of the conventional cell."], "structure": {"cell": {"a": 4.294, "b": 4.957, "c": 15.086, "alpha": 95.73, "beta": 91.25, "gamma": 94.22}, "sites": [["C", "2i", 0.106, 0.4052, 0.2446], ["C", "2i", 0.1246, 0.6421, 0.3905], ["C", "2i", 0.0869, 0.1828, 0.6362], ["C", "2i", 0.1026, 0.4222, 0.7863], ["C", "2i", 0.2221, 0.4344, 0.3317], ["C", "2i", 0.1954, 0.2157, 0.7241], ["H", "2i", 0.1606, 0.0237, 0.5886], ["H", "2i", 0.2398, 0.8542, 0.9146], ["H", "2i", 0.3603, 0.0791, 0.7459], ["H", "2i", 0.4754, 0.2576, 0.9691], ["B", "2i", 0.2411, 0.4477, 0.8837], ["O", "2i", 0.2712, 0.6837, 0.9397], ["O", "2i", 0.3495, 0.22, 0.9133], ["F", "2i", 0.2135, 0.2055, 0.1891], ["F", "2i", 0.2471, 0.672, 0.4735], ["F", "2i", 0.4323, 0.2715, 0.3582]], "relaxed_in": "r²SCAN+rVV10", "starting_structure": "a measured one from the Crystallography Open Database"}, "values": {"band_gap_eV": 4.59, "gap_type": "indirect", "valence_top_at": "zone-boundary point k = (0.5, −0.5, 0.5)", "conduction_bottom_at": "zone-boundary point k = (0, 0.5, 0)", "least_direct_gap_eV": 4.88, "least_direct_gap_at": "zone-boundary point k = (0.5, −0.5, 0)", "band_gap_with_spin_orbit_eV": 4.59}, "ground_state": {"method": "r²SCAN+rVV10", "program": "dft", "energy_above_hull_meV_per_atom": 377, "band_gap_eV": 3.82, "magnetic_order": "none"}, "notes_on_the_results": {"notes": ["Spin–orbit coupling doesn't change the gap in r²SCAN on this structure, and so is taken not to change HSE06's.", "The remaining notes are on the crystal's structure and ground state.", "Its volume ends 6% smaller than in the measured structure from which it began. The calculation leaves out thermal and zero-point expansion.", "Another structure of this formula, in space group P2_1/c, made of separate C₆H₄BO₂F₃ molecules whose atoms are bonded differently, lies 24 meV per atom below the crystal."]}, "run_times": {"this_property": ["HSE06 single point with band energies (32 atoms, 18 k-points, bands at 6 k-points): 16 s on 16 vCPUs (AMD EPYC).", "r²SCAN single point, 2 runs (32 atoms): 4 s (32 k-points) and 10 s (140 k-points) on 16 vCPUs (AMD EPYC).", "r²SCAN single point with band energies, 2 runs (32 atoms, 32 k-points): 7 s (bands at 37 k-points) and 14 s (bands at 108 k-points) on 16 vCPUs (AMD EPYC).", "r²SCAN+SOC single point with band energies (32 atoms, 32 k-points, with a search for the band edges over many further k-points): 15 s on 16 vCPUs (AMD EPYC).", "Together these used 18 vCPU-minutes.", "Of these, the runs added for a study of the band edges with spin–orbit coupling (methods run: r²SCAN, r²SCAN+SOC) used 13 vCPU-minutes.", "A calculation may also rest on runs that weren't added for it."]}}